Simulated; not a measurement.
{"formula": "YNi2Si", "space_group": "Pnma", "property": "vacancy", "of": {"defect": "Si vacancy", "ends_as": "Ni on Si's site beside a vacancy of Ni", "charge": 0}, "method": {"name": "r²SCAN supercell, relaxed in a fixed cell", "program": "dft", "known_error": "In 25 pure metals the vacancy's energy was 0.3 eV from the measured one on average and up to 1.1 eV off; no alloy or metallic compound was checked, and of magnetic compounds only two oxides, whose O vacancies were 0.3 and 0.9 eV too high."}, "notes": ["It is in a supercell of 64 atoms that repeats every 10.8 Å.", "In the compound the chemical potential of Si is at most its element's, and wherever it is lower, the vacancy costs less by as much."], "caution": "The crystal's structure or ground state is in some doubt; see the notes after the results.", "structure": {"cell": {"a": 7.042, "b": 6.312, "c": 5.413}, "sites": [["Y", "4c", 0.0319, 0.25, 0.1514], ["Ni", "8d", 0.1687, 0.058, 0.5894], ["Si", "4c", 0.3747, 0.25, 0.8484]], "relaxed_in": "r²SCAN", "starting_structure": "a calculated one from the Materials Cloud three-dimensional crystals database, as copied in the data set Massive Atomic Diversity"}, "values": {"formation_energy_with_its_atom_put_in_its_element_eV": 2.91, "the_same_with_no_atom_moved_eV": 3.78, "element_as": "Si (space group Fd-3m)", "change_of_net_moment_muB": 0.0}, "ground_state": {"method": "r²SCAN", "program": "dft", "energy_above_hull_meV_per_atom": 1, "magnetic_order": "none"}, "notes_on_the_results": {"notes": ["Relaxing moves the nearest atoms: 6 Ni by between 2.25 Å inwards and 0.14 Å outwards. One Ni atom moves into the empty site and leaves its own, so the defect is an antisite beside a vacancy of Ni. The distances that shorten by 0.4 Å or more, to under 3.6 Å, are 1 Ni–Y from 4.67 to 2.72 Å, 1 Ni–Ni from 3.03 to 2.41 Å, 1 Ni–Ni from 4.31 to 2.42 Å, 1 Ni–Ni from 4.07 to 2.46 Å, 1 Ni–Y from 5.71 to 3.17 Å, 1 Ni–Ni from 3.89 to 2.52 Å and 1 more, which may include new bonds.", "The vacancy is set against the supercell relaxed without it, which lies 0.07 eV under the undistorted crystal. A learned potential (PET-OMat) gave DFT its first guess, and found no other low minimum by pushing the atoms around this vacancy. The potential also relaxed nearby atoms of other elements into the empty site. Only its lowest result was a further starting structure for DFT, with one Ni moved in from 2.4 Å away. That led to the lowest form. Its lead over the other forms may include the crystal's own gain. A form with the site still empty could persist behind a barrier, which wasn't calculated. Such a search can miss a still lower form. Also relaxed: the same site from its first guess, 0.67 eV higher (its largest move is Y's 0.36 Å).", "The remaining notes are on the crystal's structure and ground state.", "Learned potentials relaxed some other structures of this formula and put them higher, and DFT didn't calculate them, so one may still be lower."]}, "run_times": {"this_property": ["The learned potential PET-OMat, relaxations of a supercell with a vacancy (63 atoms, 1 defect position): 51 s on 16 vCPUs (AMD EPYC).", "r²SCAN relaxation in a fixed cell, 2 runs (63 atoms, 3×3×3 k-mesh): 63 s (4 steps) and 83 s (6 steps) on 16 vCPUs (AMD EPYC).", "r²SCAN single point, 7 runs: from 17 s (16 atoms, 576 k-points) to 2.2 min (63 atoms, 3×3×3 k-mesh, spin-polarised) on 16 vCPUs (AMD EPYC), summing to 11 min.", "r²SCAN single point (16 atoms, 108 k-points): 14 s on 4 vCPUs (AMD EPYC).", "r²SCAN relaxation in a fixed cell, 2 runs (3×3×3 k-mesh): 2.3 min (64 atoms, 5 steps) and 3.7 min (63 atoms, 6 steps) on 16 vCPUs (Intel Xeon).", "r²SCAN single point, 4 runs: from 3.8 min (63 atoms, 3×3×3 k-mesh, spin-polarised) to 19 min (63 atoms, 144 k-points) on 16 vCPUs (Intel Xeon), summing to 31 min.", "Together these used 14 vCPU-hours.", "Its runs, timed or not, include those on the perfect crystal, but not any shared ones behind its element's energy.", "Besides those, the learned potential PET-OMat, relaxations with an atom of another element moved into the empty site: 7 min on 16 vCPUs (AMD EPYC), for 64 vacancies at once."]}}